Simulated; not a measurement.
{"formula": "Fe2Pd5Pt4", "space_group": "P2/m", "property": "Bader charges", "method": {"name": "r²SCAN, with Bader's analysis of the density", "program": "our DFT code", "known_error": "In our tests on over 100 crystals, our DFT code's and VASP's mean charges of an element differed by 0.01 e in the median, and by about 0.3 e at most, in perchlorates, where our DFT code's match a calculation with all the electrons."}, "notes": ["Sites are numbered by element in the order of the structure's list, and are given only where an element's atoms differ by 0.05 e or more.", "A Bader charge is not an oxidation state: in a salt it's usually smaller, and in an alloy it also counts how the atoms share the space.", "Our own script averages the atoms' charges, and gives any maximum of the density on a bond between two like atoms of a non-metal or metalloid to those atoms.", "Electrons between the atoms, as in an electride, count as an atom's unless the density has a maximum there.", "The values leave out spin–orbit coupling.", "The remaining notes are on the crystal's structure and ground state.", "r²SCAN puts the magnetic metals Cr, Fe and Co too low in energy beside many of their compounds, so one that has been made can seem unstable, most of all where that element is among its competing phases.", "r²SCAN can give a metal moments that are too large, or that the real one lacks, and can choose the wrong order."], "structure": {"cell": {"a": 6.882, "b": 2.719, "c": 8.812, "beta": 94.43}, "sites": [["Fe", "2m", 0.4294, 0, 0.3613], ["Pd", "1a", 0, 0, 0], ["Pd", "2m", 0.0564, 0, 0.3106], ["Pd", "2m", 0.3247, 0, 0.8418], ["Pt", "2n", 0.2457, 0.5, 0.5633], ["Pt", "2n", 0.319, 0.5, 0.1192]], "relaxed_in": "r²SCAN", "starting_structure": "a calculated one from the Alexandria database"}, "values": {"mean_charges_e": {"Fe": 0.83, "Pd": 0.01, "Pt": -0.43}, "charges_of_unlike_sites_e": {"Pt1": -0.51, "Pt2": -0.36}, "mean_basin_volumes_Å3": {"Fe": 9.6, "Pd": 15.2, "Pt": 17.3}}, "ground_state": {"method": "r²SCAN", "program": "our DFT code", "energy_above_hull_meV_per_atom": 86, "magnetic_order": "ferromagnetic"}, "run_times": {"this_property": ["Our DFT code, r²SCAN single point with Bader charges (11 atoms, 576 k-points, spin-polarised): 69 s on 16 vCPUs (AMD EPYC)."]}}